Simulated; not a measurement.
{"formula": "NaGe6As6", "space_group": "C2/m", "property": "surface energy and work function", "of": {"face": "(1 0 -1)", "terminations": ["As (out of GeAs), with As at 0.56 Å, Na at 1.00 Å, Ge at 1.09 Å, Ge at 1.61 Å, Ge (out of GeAs) at 2.07 Å and As at 2.41 Å beneath it as cut", "As (out of GeAs), with As at 0.56 Å, Ge at 1.09 Å, Ge at 1.61 Å, Ge (out of GeAs) at 2.07 Å and As at 2.41 Å beneath it as cut"]}, "method": {"name": "r²SCAN on a slab", "program": "dft", "known_error": "In our r²SCAN tests, work functions were 0.2 eV too low on average and up to 0.7 (37 faces of 16 crystals), and five elements' mean surface energies within 21% of measurement; compounds' are untested."}, "notes": ["The surface stress is rough: in our test on one face of a metal, it went from 0.8 to 1.9 N/m with the mesh and the thickness.", "The cut isn't flat, but goes round some atoms.", "The cut breaks 5.7 Na–As (3.11 to 3.26 Å) and 1.1 Ge–Ge (2.45 Å) bonds per nm², for the two new faces together.", "The slab's two sides differ, so its energy and stress are their means, and any pair of numbers is in the order of the terminations.", "The slab is bare and stoichiometric. A learned potential (PET-OMat) chose its cut and starting positions, from which r²SCAN relaxed it, with its middle held. A reconstruction may have been missed, and no other thickness was tried."], "caution": "Some of these results are doubtful; see the notes after them.", "values": {"mean_surface_energy_J_per_m2": 0.18, "work_function_eV": [3.62, 4.68], "mean_tensile_surface_stress_averaged_over_directions_N_per_m": 0.3, "outer_atoms_move_out_from_slab_middle_A": [{"As": -0.16}, {"As": -0.22}]}, "structure": {"cell": {"a": 22.152, "b": 3.817, "c": 7.437, "beta": 93.8}, "sites": [["Na", "2a", 0, 0, 0], ["Ge", "4i", 0.0536, 0, 0.4694], ["Ge", "4i", 0.3194, 0, 0.3315], ["Ge", "4i", 0.3184, 0, 0.6694], ["As", "4i", 0.1173, 0, 0.7567], ["As", "4i", 0.2201, 0, 0.1587], ["As", "4i", 0.4287, 0, 0.7324]], "relaxed_in": "r²SCAN", "starting_structure": "a calculated one from the Materials Project", "slab": {"atoms": 39, "thickness_A": 10.8, "surface_cell": {"a": 3.82, "b": 22.89, "gamma": 90.0}}}, "ground_state": {"method": "r²SCAN", "program": "dft", "energy_above_hull_meV_per_atom": 40, "magnetic_order": "none"}, "notes_on_the_results": {"notes": ["The atoms of so soft a crystal can stay where the learned potential left them, with forces under the limit, so the outer atoms' moves are unsure.", "The remaining notes are on the crystal's structure and ground state.", "The ground state's Fermi level lies about 0.5 eV above a gap of about 1.0 eV, with 1 electron between them for every 13 atoms."]}, "run_times": {"this_property": ["The learned potential PET-OMat, first guess at the structure, which DFT may not use (13 atoms): 12 s on 4 vCPUs (AMD EPYC).", "The learned potential PET-OMat, screening and relaxations of candidate slabs, 3 runs (at most 112 atoms): from 78 s (1 face) to 4.5 min (14 faces) on 16 vCPUs, summing to 8.0 min.", "r²SCAN relaxation in a fixed cell, 3 runs (cell with vacuum): from 66 s (26 atoms, 30 k-points, 6 steps) to 98 s (39 atoms, 20 k-points, 5 steps) on 16 vCPUs, summing to 4.1 min.", "r²SCAN single point, 6 runs: from 35 s (13 atoms, 855 k-points) to 81 s (52 atoms, 40 k-points, cell with vacuum) on 16 vCPUs (AMD EPYC), summing to 5.9 min.", "r²SCAN single point with band energies (26 atoms, 75 k-points, bands at 24 k-points, cell with vacuum): 2.2 min on 16 vCPUs (AMD EPYC).", "Together these used 5.4 vCPU-hours.", "These runs were for 3 cuts of its faces together."]}}